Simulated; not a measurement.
{"formula": "HfAs", "space_group": "P6_3/mmc", "property": "electric field gradients and quadrupole couplings", "method": {"name": "r²SCAN", "program": "dft", "known_error": "In our tests on 74 crystals, 83 quadrupole couplings of various elements lay typically 10% from the measured ones, and within 25% four times in five, though small ones can be far off."}, "notes": ["The gradients are for atoms at rest. Vzz is the tensor's principal value of largest size. A coupling is the size of eQVzz/h, for the isotope's tabulated quadrupole moment Q (Stone, IAEA, INDC(NDS)-0833, 2021). A site's number counts its element's sites in the structure's order.", "Spin–orbit coupling is left out, which can move the gradients at and beside Hf. In our tests it moved some heavy elements' by next to nothing, and Bi's in Bi₂Se₃ by over half."], "caution": "Some of these results are doubtful; see the notes after them.", "values": {"sites": {"Hf": {"Vzz_1e21_V_per_m2": -8.2, "asymmetry": 0.0, "isotope": "177Hf", "quadrupole_coupling_size_MHz": 668, "highest_NQR_line_MHz": 143}, "As1": {"Vzz_1e21_V_per_m2": 2.53, "asymmetry": 0.0, "Vzz_axis": "along c", "isotope": "75As", "quadrupole_coupling_size_MHz": 19.0, "highest_NQR_line_MHz": 9.5}, "As2": {"Vzz_1e21_V_per_m2": -0.58, "asymmetry": 0.0, "Vzz_axis": "along c", "isotope": "75As", "quadrupole_coupling_size_MHz": 4.33, "highest_NQR_line_MHz": 2.17}}}, "structure": {"cell": {"a": 3.793, "c": 12.684}, "sites": [["Hf", "4f", "1/3", "2/3", 0.6171], ["As", "2a", 0, 0, 0], ["As", "2c", "1/3", "2/3", 0.25]], "relaxed_in": "r²SCAN", "starting_structure": "a calculated one from the Materials Project"}, "ground_state": {"method": "r²SCAN", "program": "dft", "energy_above_hull_meV_per_atom": 0, "magnetic_order": "none"}, "notes_on_the_results": {"notes": ["By Löwdin's projections, As1's p orbital along the axis of Vzz holds 1.28 electrons, and the two across it 1.30 each on average; As2's p orbital along the axis of Vzz holds 1.32 electrons, and the two across it 1.28 each on average. These counts move charge from anions to cations, so they compare only between sites with like neighbours, and to about 0.03 electron. So small an imbalance says little about the gradient.", "At Hf, a coarser mesh of k-points may change the gradient by up to a quarter, or by 0.04 × 10²¹ V/m² where it is small.", "The remaining notes are on the crystal's structure and ground state.", "Only estimates put some other structures of this formula higher, so one may still be lower. They rest partly on a stored DFT result in the DFT code's r²SCAN+rVV10, shifted by a fit to the scale of the DFT code's r²SCAN, and partly on a structure that a learned potential relaxed, and DFT didn't."]}, "run_times": {"this_property": ["r²SCAN single point with electric field gradients (8 atoms, 3,388 k-points): 9 s on 16 vCPUs (AMD EPYC).", "r²SCAN single point with electric field gradients (8 atoms, 1,445 k-points): 18 s on 4 vCPUs (AMD EPYC).", "r²SCAN single point (8 atoms, 676 k-points): 17 s on 4 vCPUs (AMD EPYC).", "Together these used 4.7 vCPU-minutes."]}}